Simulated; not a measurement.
{"material": "amorphous SiO₂/largely crystalline HfO₂ with an oxide layer of 75% Y and 25% Lu", "family": "dipole layers between amorphous silica and largely crystalline hafnia", "design": {"dopant": "Y", "codopant": "Lu", "share": 25}, "added_cations_1e14_per_cm2": {"Lu": 1.81, "Y": 5.44}, "method": "Learned potentials made this structure. NEP89 quenched the two films, and PET-MAD relaxed them, and then, with every mass set to 25 u, melted the middle of the stack at 5000 K, held it at 3200 K for 4.5 ps, cooled it to 1400 K in 9 ps and then to 100 K, and relaxed it. r²SCAN at 500 eV (PAW, Γ point, dipole correction) then relaxed it for up to 12 steps, towards 0.12 eV/Å. Atoms tagged 0 stayed where the potentials put them, and those tagged 2 moved as one body. The undoped stacks' and crystalline oxides' values were calculated beforehand in the DFT code, with the same PAW files. A threshold shift is the vacuum step of a blank, which is the same stack with a layer of HfO₂, less this stack's.", "check_against_measurements": "This method missed its check: for six elements, differences between mean shifts were 0.32 V off, where 0.25 was allowed and predicting no change gives 0.44. That supports a large change's direction, and not its size. The other quantities are unchecked. No measured shift was compared for Lu. Measured with Y alone, in other stacks: −0.14 V for 0.1 nm of its oxide, and −0.22 V for 0.7 nm (Zheng et al., IEEE Transactions on Electron Devices, 2022).", "limits": "There is no silicon channel, gate metal or fixed charge, and the layer was put at the interface by hand. The potentials have no explicit long-range electrostatics. PET-MAD's energies favour large dipoles more than r²SCAN's do, so it probably exaggerates differences between layers. The slab's free faces can set its gap. The melt's height is fixed by an assumed volume for each oxide, which the added thickness mostly repeats.", "note": "This is one small glass. Its step scatters from glass to glass by 0.6 to 1.2 V, depending on the layer, so only the mean of many is a prediction. A state's shares are as the DFT code divides it among the atoms, and another division would give other shares.", "zero_of_the_shifts": "The blank only adds HfO₂ to HfO₂, which should shift nothing, yet its vacuum step lies 0.26 ± 0.05 V from that of the stack with no layer, for an unknown cause. So the zero of these shifts is unsure by about that much, and those from the blank were mostly more negative than the measured ones.", "threshold_shift_of_all_cells_V": {"mean": -0.288, "standard_error": 0.077, "cells": 128, "mean_from_the_stack_with_no_layer": -0.024}, "r2SCAN": {"vacuum_step_hafnia_less_silica_eV": -2.076, "slab_gap_eV": 3.583, "highest_filled_state_shares": {"O": 0.93, "Si": 0.02, "Hf": 0.01, "Y": 0.04, "Lu": 0.0}, "lowest_empty_state_shares": {"O": 0.44, "Si": 0.0, "Hf": 0.56, "Y": 0.0, "Lu": 0.0}, "threshold_shift_V": 0.583, "largest_force_left_eV_per_angstrom": 0.08, "dopants": {"Lu": {"effective_coordination_number": 5.58, "oxygen_bond_angstrom": 2.214, "share_of_its_oxygens_on_Si": 0.08, "share_of_its_oxygens_on_Hf": 0.85}, "Y": {"effective_coordination_number": 5.52, "oxygen_bond_angstrom": 2.272, "share_of_its_oxygens_on_Si": 0.46, "share_of_its_oxygens_on_Hf": 0.64}}, "Si_O_Si_bridges": 42, "oxygens_on_one_Si": 12, "O_O_bonds": 0}, "HSE06_on_that_structure": {"vacuum_step_hafnia_less_silica_eV": -2.262, "slab_gap_eV": 4.592}, "structure_from_the_learned_potentials": {"cell_angstrom": [10.5, 10.5, 29.0], "elements": "O Si Si O O Si Si O O Si O O Si O O O O O Si O O O O O O O O O Si O O Si O O O Si Si O O O Si O O O Si O O Si O O Si Si Si O Si O O O O Si O O Si Si Si O Si Si O O O O Hf Hf O Hf Hf O O O Hf Hf O O O O O O O O O O Hf O O O Hf Hf Hf O O O O O O Hf O Hf O O O O O O O O O Hf Hf Hf O O O Hf O O O Hf O O Hf Hf Hf O O Hf O O Hf O O Hf O Hf Y O O O O O Lu O O O Y Y Y O Y O O Y Lu O", "tags": "10001011111010010011000010101010111011110000100001011100011010100010011012111211221212221212222112122111222112121122222121111112121121222211112211111111111111111111", "positions_angstrom": [[10.306, 0.13, 9.865], [2.773, 7.508, 6.096], [5.548, 6.995, 6.9], [3.584, 1.217, 7.841], [2.515, 2.56, 10.161], [3.217, 6.475, 8.606], [9.049, 5.041, 10.407], [3.47, 5.804, 15.423], [3.572, 0.551, 10.654], [4.168, 4.498, 16.003], [7.939, 2.227, 9.739], [2.497, 7.604, 7.696], [2.495, 1.532, 11.463], [8.548, 8.969, 5.938], [0.393, 4.509, 6.675], [1.067, 0.846, 11.945], [6.854, 7.806, 7.412], [10.115, 5.268, 9.038], [3.809, 1.726, 9.447], [7.066, 7.29, 14.713], [9.142, 8.653, 8.508], [6.147, 5.694, 6.139], [2.276, 0.732, 5.709], [8.913, 0.657, 7.475], [3.965, 6.181, 12.689], [10.33, 0.14, 5.331], [8.924, 0.905, 11.806], [8.212, 4.478, 7.382], [10.266, 0.02, 11.47], [4.796, 1.503, 5.559], [9.406, 3.95, 11.538], [2.027, 4.667, 6.628], [3.183, 6.709, 10.191], [10.077, 8.989, 12.033], [5.216, 2.488, 9.837], [0.05, 9.358, 8.929], [5.925, 4.023, 9.622], [5.782, 4.31, 15.89], [5.187, 10.464, 14.237], [1.221, 6.947, 12.285], [6.69, 4.342, 6.839], [7.545, 0.778, 5.215], [4.416, 7.71, 5.944], [2.776, 3.269, 6.219], [6.532, 0.47, 13.496], [5.593, 3.934, 7.982], [2.401, 5.958, 5.661], [9.656, 5.201, 7.49], [9.346, 6.672, 6.879], [7.328, 9.572, 13.215], [8.824, 0.057, 5.943], [2.223, 2.408, 14.381], [0.159, 7.537, 11.267], [0.735, 8.221, 9.892], [1.202, 10.078, 6.036], [2.55, 5.073, 8.117], [4.798, 6.534, 8.26], [7.436, 4.732, 9.94], [5.597, 7.482, 11.3], [6.364, 1.635, 5.972], [4.967, 4.902, 10.558], [6.475, 1.238, 7.554], [7.542, 1.031, 10.88], [3.366, 1.736, 6.326], [7.773, 1.135, 8.538], [0.888, 9.844, 7.627], [4.48, 6.346, 11.15], [8.456, 7.984, 7.204], [6.737, 3.186, 5.727], [2.075, 1.018, 15.279], [7.398, 10.457, 9.674], [1.851, 8.677, 5.443], [8.095, 0.512, 19.138], [4.588, 2.302, 23.359], [6.282, 10.375, 20.138], [7.998, 7.546, 19.653], [1.219, 9.274, 19.273], [2.837, 1.154, 23.783], [1.332, 0.834, 18.681], [10.407, 7.661, 18.931], [2.835, 10.22, 22.256], [6.341, 10.218, 22.254], [3.669, 2.19, 19.496], [4.588, 3.555, 21.778], [6.533, 1.914, 18.554], [6.34, 8.845, 23.724], [9.838, 8.844, 23.736], [8.099, 8.807, 21.773], [1.236, 3.509, 18.993], [2.836, 6.406, 23.785], [2.515, 7.558, 19.322], [4.588, 0.83, 21.968], [9.836, 4.964, 22.26], [8.088, 6.083, 21.965], [6.339, 1.153, 23.782], [3.072, 9.993, 20.136], [8.187, 4.152, 19.352], [4.588, 7.553, 23.356], [4.854, 0.699, 18.893], [1.08, 8.807, 21.773], [8.09, 3.557, 21.776], [9.715, 5.118, 20.168], [6.063, 7.362, 19.909], [7.977, 9.108, 18.616], [1.087, 0.834, 21.967], [2.834, 4.966, 22.263], [4.586, 6.08, 21.97], [2.483, 6.838, 13.926], [8.515, 3.865, 17.392], [6.339, 3.595, 23.73], [1.347, 9.297, 17.19], [8.09, 0.834, 21.964], [3.017, 5.073, 20.215], [3.904, 4.261, 17.632], [1.087, 3.556, 21.78], [2.834, 8.846, 23.724], [6.338, 6.405, 23.783], [8.09, 2.3, 23.358], [6.338, 4.967, 22.26], [10.382, 0.329, 16.253], [4.589, 8.805, 21.773], [6.384, 1.156, 11.971], [9.15, 2.323, 19.65], [10.182, 4.181, 16.148], [8.6, 3.8, 14.937], [9.976, 10.363, 20.131], [8.626, 0.874, 17.213], [8.089, 7.553, 23.356], [7.857, 6.08, 18.335], [9.834, 3.593, 23.734], [0.198, 7.478, 16.733], [4.322, 8.274, 19.723], [1.084, 7.554, 23.357], [9.424, 6.189, 15.756], [9.835, 6.401, 23.785], [9.838, 10.215, 22.258], [9.838, 1.15, 23.785], [1.085, 6.081, 21.969], [4.469, 3.975, 19.591], [3.572, 8.394, 14.32], [4.562, 9.307, 18.037], [0.564, 2.056, 20.033], [2.838, 3.595, 23.735], [1.087, 2.3, 23.362], [3.65, 9.975, 15.843], [6.337, 4.543, 20.081], [0.925, 7.66, 14.907], [7.349, 1.594, 14.301], [4.332, 1.205, 17.029], [0.85, 3.318, 14.292], [1.156, 5.731, 19.326], [0.882, 5.527, 17.215], [2.905, 2.174, 12.912], [3.284, 3.238, 15.351], [8.978, 8.528, 14.208], [7.17, 2.399, 16.301], [2.428, 2.398, 17.452], [9.348, 6.57, 11.066], [9.374, 2.631, 13.307], [0.31, 2.366, 16.662], [9.4, 8.953, 16.247], [5.573, 8.094, 13.348], [7.427, 5.81, 16.146], [9.884, 0.386, 14.41]]}, "structure_after_r2SCAN": {"cell_angstrom": [10.5, 10.5, 29.0], "elements": "O Si Si O O Si Si O O Si O O Si O O O O O Si O O O O O O O O O Si O O Si O O O Si Si O O O Si O O O Si O O Si O O Si Si Si O Si O O O O Si O O Si Si Si O Si Si O O O O Hf Hf O Hf Hf O O O Hf Hf O O O O O O O O O O Hf O O O Hf Hf Hf O O O O O O Hf O Hf O O O O O O O O O Hf Hf Hf O O O Hf O O O Hf O O Hf Hf Hf O O Hf O O Hf O O Hf O Hf Y O O O O O Lu O O O Y Y Y O Y O O Y Lu O", "tags": "10001011111010010011000010101010111011110000100001011100011010100010011012111211221212221212222112122111222112121122222121111112121121222211112211111111111111111111", "positions_angstrom": [[10.327, 0.17, 9.818], [2.773, 7.508, 6.096], [5.548, 6.995, 6.9], [3.584, 1.217, 7.841], [2.514, 2.593, 10.037], [3.217, 6.475, 8.606], [9.02, 5.138, 10.356], [3.506, 6.32, 15.374], [3.653, 0.656, 10.681], [4.204, 4.962, 15.816], [8.018, 2.335, 9.613], [2.497, 7.604, 7.696], [2.528, 1.653, 11.395], [8.548, 8.969, 5.938], [0.393, 4.509, 6.675], [1.18, 0.863, 11.882], [6.854, 7.806, 7.412], [10.115, 5.268, 9.038], [3.846, 1.769, 9.411], [7.028, 7.646, 14.447], [9.142, 8.653, 8.508], [6.147, 5.694, 6.139], [2.276, 0.732, 5.709], [8.913, 0.657, 7.475], [4.012, 6.432, 12.657], [10.33, 0.14, 5.331], [9.04, 1.115, 11.743], [8.212, 4.478, 7.382], [10.318, 0.149, 11.422], [4.796, 1.503, 5.559], [9.39, 4.053, 11.464], [2.027, 4.667, 6.628], [3.165, 6.729, 10.184], [10.041, 9.121, 11.987], [5.228, 2.547, 9.827], [0.05, 9.358, 8.929], [5.907, 4.086, 9.617], [5.803, 4.748, 15.66], [5.189, 10.975, 14.117], [1.143, 7.071, 12.33], [6.69, 4.342, 6.839], [7.545, 0.778, 5.215], [4.416, 7.71, 5.944], [2.776, 3.269, 6.219], [6.575, 0.878, 13.429], [5.593, 3.934, 7.982], [2.401, 5.958, 5.661], [9.656, 5.201, 7.49], [9.346, 6.672, 6.879], [7.319, 9.964, 13.104], [8.824, 0.057, 5.943], [2.233, 2.851, 14.212], [0.111, 7.628, 11.266], [0.749, 8.251, 9.902], [1.202, 10.078, 6.036], [2.55, 5.073, 8.117], [4.798, 6.534, 8.26], [7.405, 4.822, 9.913], [5.622, 7.575, 11.102], [6.364, 1.635, 5.972], [4.961, 4.948, 10.591], [6.475, 1.238, 7.554], [7.655, 1.267, 10.855], [3.366, 1.736, 6.326], [7.773, 1.135, 8.538], [0.888, 9.844, 7.627], [4.502, 6.432, 11.103], [8.456, 7.984, 7.204], [6.737, 3.186, 5.727], [2.105, 1.505, 15.179], [7.414, 10.572, 9.773], [1.851, 8.677, 5.443], [8.146, 1.035, 18.954], [4.651, 2.848, 23.126], [6.323, 10.89, 19.921], [8.08, 8.05, 19.429], [1.269, 9.797, 19.083], [2.9, 1.7, 23.55], [1.39, 1.356, 18.494], [10.456, 8.175, 18.762], [2.898, 10.766, 22.023], [6.403, 10.764, 22.021], [3.718, 2.681, 19.291], [4.65, 4.101, 21.544], [6.56, 2.436, 18.37], [6.402, 9.391, 23.491], [9.901, 9.39, 23.502], [8.161, 9.353, 21.54], [1.31, 4.032, 18.777], [2.898, 6.952, 23.552], [2.566, 8.071, 19.111], [4.65, 1.376, 21.735], [9.898, 5.51, 22.027], [8.15, 6.629, 21.732], [6.401, 1.699, 23.549], [3.158, 10.519, 19.896], [8.246, 4.692, 19.122], [4.65, 8.099, 23.123], [4.882, 1.185, 18.67], [1.142, 9.353, 21.54], [8.153, 4.103, 21.542], [9.765, 5.669, 19.943], [6.139, 7.881, 19.7], [8.059, 9.633, 18.434], [1.149, 1.38, 21.734], [2.897, 5.512, 22.03], [4.649, 6.626, 21.736], [2.549, 7.26, 13.835], [8.55, 4.365, 17.181], [6.402, 4.141, 23.497], [1.332, 9.809, 17.033], [8.152, 1.38, 21.731], [3.1, 5.593, 19.986], [3.959, 4.699, 17.432], [1.149, 4.101, 21.547], [2.896, 9.392, 23.491], [6.4, 6.951, 23.55], [8.152, 2.846, 23.125], [6.4, 5.513, 22.026], [10.426, 0.804, 16.085], [4.651, 9.351, 21.54], [6.53, 1.62, 11.932], [9.206, 2.865, 19.438], [10.221, 4.656, 15.904], [8.592, 4.296, 14.754], [10.029, 10.902, 19.918], [8.679, 1.383, 17.05], [8.152, 8.099, 23.122], [7.935, 6.62, 18.069], [9.896, 4.138, 23.501], [0.196, 7.985, 16.572], [4.388, 8.771, 19.499], [1.147, 8.1, 23.124], [9.464, 6.758, 15.415], [9.897, 6.947, 23.552], [9.9, 10.761, 22.025], [9.9, 1.696, 23.552], [1.148, 6.627, 21.736], [4.534, 4.456, 19.384], [3.656, 8.848, 14.015], [4.617, 9.776, 17.802], [0.615, 2.602, 19.811], [2.9, 4.141, 23.502], [1.149, 2.846, 23.129], [3.69, 10.403, 15.628], [6.394, 5.076, 19.843], [1.129, 8.21, 14.868], [7.442, 1.928, 14.276], [4.383, 1.683, 16.812], [0.868, 3.759, 14.112], [1.222, 6.241, 19.105], [0.825, 6.019, 17.011], [2.87, 2.484, 12.762], [3.3, 3.744, 15.121], [8.93, 8.795, 14.093], [7.167, 2.869, 16.177], [2.477, 2.876, 17.246], [9.309, 6.669, 11.019], [9.369, 2.897, 13.259], [0.326, 2.878, 16.486], [9.402, 9.443, 16.05], [5.599, 8.463, 13.032], [7.483, 6.199, 15.865], [10.001, 0.874, 14.242]]}, "run_times": ["melt and quench of 2 cells with the learned potential PET-MAD, 64 runs (164 atoms): 2,551 to 5,134 s each on 4 vCPUs (AMD EPYC, Intel Xeon).", "r²SCAN relaxation, 128 runs (164 atoms): 140 to 786 s each on 16 vCPUs (AMD EPYC, Intel Xeon).", "HSE06 single point, 4 runs (164 atoms): 558 to 772 s each on 16 vCPUs (AMD EPYC)."]}